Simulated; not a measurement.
{"material": "amorphous La₀.₇Sr₀.₃O₁.₃₅ on GaN", "family": "amorphous insulators on GaN and silicon carbide", "design": {"channel": "GaN", "host": "La", "guest": "Sr", "share": 0.3, "nitrogen": 0}, "what": "one periodic stack of partly crystallised La₀.₇Sr₀.₃O₁.₃₅ and GaN(0001), with two interfaces", "formula": "Ga120La28Sr12H18N120O63", "method": "Quenched from the melt with the learned potential PET-MAD, and partly relaxed in r²SCAN with the channel's inner planes held. The barriers use this stack's line-up, HSE06 edges for the channel, and dielectric-dependent PBE0 edges for the vibrating glass. The channel is two mirrored halves, whose backs are capped with hydrogen and face each other across a gap.", "check_against_measurements": {"summary": "Barriers for holes were compared with 18 photoemission values from three groups, mostly of simple oxides on GaN. A change of insulator within one group's values was 0.63 eV off, against 1.03 eV for predicting no change, but among the metal oxides alone it was hardly better than predicting no change. Barriers for electrons failed the same check (1.6 eV off, no better than no change), and oxynitrides, the interface's own dipole and the other properties are unchecked.", "properties": {"barrier for holes": {"bar": "missed, with an error in a change of 0.63 eV, where 0.5 was allowed and predicting no change gives 1.03", "least_change_taken_as_resolved": "0.65 eV"}}, "failed": {"barrier for electrons": "an error in a change of 1.63 eV, against a bar of 0.50 and 1.60 for predicting no change"}}, "known_limit": "Against 12 measured cases on GaN and SiC, ten of this method's conduction edges were within about 0.8 eV, as often high as low. MgO's was about 3 eV too low, and that of an oxide of Al and Ti 1.5 eV too high. So a change in the barrier for electrons between insulators was no better than predicting none.", "caveats": ["By our own rule, a cell is partly crystallised if its cations' strongest Bragg peak is over half a perfect crystal's. Glassy ones have 0.15 to 0.4 of it, and some lie between.", "The hybrid's gaps of these glasses can miss those of real films by about 2 eV either way. Silica's is 9.9 eV against a measured 8.9 (Afanas'ev and Stesmans, 2000), and MgO's barriers on GaN are 2.3 eV for holes and 0.1 for electrons, against a measured 1.2 and 2.8 (Supardan and colleagues, 2019)."], "caution": "Some of these results are doubtful; see the notes after them.", "against_photoemission": "This very pair wasn't compared. In the check's La₂O₃ on GaN, the barrier for holes is 0.97 eV below one group's measured value. This design may miss by another amount.", "quench_ps": 13.8, "partly_crystallised": true, "strongest_bragg_peak_of_the_cations": 0.595, "barriers_ev": {"electrons": 1.682, "holes": -0.076}, "r2scan_gap_at_one_k_point_ev": 1.585, "largest_force_left_ev_angstrom": 0.064, "structure_from_learned_potential": {"lattice_angstrom": [[9.567, 5.524, 0.0], [-9.567, 5.524, 0.0], [0.0, 0.0, 50.002]], "sites_fractional": [["Ga", 0.0041, 0.5017, 0.5649], ["Ga", 0.1682, 0.8342, 0.5634], ["Ga", 0.9975, 0.0009, 0.5621], ["Ga", 0.1655, 0.333, 0.553], ["Ga", 0.3408, 0.6691, 0.5645], ["Ga", 0.3322, 0.175, 0.5626], ["Ga", 0.4988, 0.497, 0.5529], ["Ga", 0.6721, 0.8296, 0.5622], ["Ga", 0.5011, 0.0032, 0.5636], ["Ga", 0.67, 0.3422, 0.563], ["Ga", 0.8346, 0.6632, 0.5514], ["Ga", 0.8297, 0.1643, 0.5619], ["N", 0.1708, 0.667, 0.5503], ["N", 0.3325, 0.0048, 0.5502], ["N", 0.1645, 0.1653, 0.5474], ["N", 0.3338, 0.5009, 0.5473], ["N", 0.5052, 0.8354, 0.5499], ["N", 0.5018, 0.3324, 0.5474], ["N", 0.666, 0.6632, 0.5464], ["N", 0.8325, 0.9991, 0.5481], ["N", 0.6658, 0.1724, 0.5495], ["N", 0.84, 0.4988, 0.5476], ["N", 0.0006, 0.8342, 0.5483], ["N", 0.9987, 0.3347, 0.5488], ["Ga", 0.167, 0.6666, 0.5107], ["Ga", 0.3339, 0.0003, 0.5104], ["Ga", 0.1667, 0.1644, 0.5082], ["Ga", 0.333, 0.5024, 0.5073], ["Ga", 0.5005, 0.8343, 0.5104], ["Ga", 0.5004, 0.3303, 0.5082], ["Ga", 0.6665, 0.6687, 0.5068], ["Ga", 0.8333, 0.0002, 0.5095], ["Ga", 0.6656, 0.1664, 0.5101], ["Ga", 0.8342, 0.4963, 0.5083], ["Ga", 0.0038, 0.8366, 0.5085], ["Ga", 0.9969, 0.3334, 0.5088], ["N", 0.0, 0.5, 0.4964], ["N", 0.1667, 0.8333, 0.4964], ["N", 0.0, 0.0, 0.4964], ["N", 0.1667, 0.3333, 0.4964], ["N", 0.3333, 0.6667, 0.4964], ["N", 0.3333, 0.1667, 0.4964], ["N", 0.5, 0.5, 0.4964], ["N", 0.6667, 0.8333, 0.4964], ["N", 0.5, 0.0, 0.4964], ["N", 0.6667, 0.3333, 0.4964], ["N", 0.8333, 0.6667, 0.4964], ["N", 0.8333, 0.1667, 0.4964], ["Ga", 0.0, 0.5, 0.4572], ["Ga", 0.1667, 0.8333, 0.4572], ["Ga", 0.0, 0.0, 0.4572], ["Ga", 0.1667, 0.3333, 0.4572], ["Ga", 0.3333, 0.6667, 0.4572], ["Ga", 0.3333, 0.1667, 0.4572], ["Ga", 0.5, 0.5, 0.4572], ["Ga", 0.6667, 0.8333, 0.4572], ["Ga", 0.5, 0.0, 0.4572], ["Ga", 0.6667, 0.3333, 0.4572], ["Ga", 0.8333, 0.6667, 0.4572], ["Ga", 0.8333, 0.1667, 0.4572], ["N", 0.1667, 0.6667, 0.4444], ["N", 0.3333, 1.0, 0.4444], ["N", 0.1667, 0.1667, 0.4444], ["N", 0.3333, 0.5, 0.4444], ["N", 0.5, 0.8333, 0.4444], ["N", 0.5, 0.3333, 0.4444], ["N", 0.6667, 0.6667, 0.4444], ["N", 0.8333, 1.0, 0.4444], ["N", 0.6667, 0.1667, 0.4444], ["N", 0.8333, 0.5, 0.4444], ["N", 0.0, 0.8333, 0.4444], ["N", 1.0, 0.3333, 0.4444], ["Ga", 0.1667, 0.6667, 0.4053], ["Ga", 0.3333, 1.0, 0.4053], ["Ga", 0.1667, 0.1667, 0.4053], ["Ga", 0.3333, 0.5, 0.4053], ["Ga", 0.5, 0.8333, 0.4053], ["Ga", 0.5, 0.3333, 0.4053], ["Ga", 0.6667, 0.6667, 0.4053], ["Ga", 0.8333, 1.0, 0.4053], ["Ga", 0.6667, 0.1667, 0.4053], ["Ga", 0.8333, 0.5, 0.4053], ["Ga", 0.0, 0.8333, 0.4053], ["Ga", 1.0, 0.3333, 0.4053], ["N", 0.0, 0.5, 0.3925], ["N", 0.1667, 0.8333, 0.3925], ["N", 0.0, 0.0, 0.3925], ["N", 0.1667, 0.3333, 0.3925], ["N", 0.3333, 0.6667, 0.3925], ["N", 0.3333, 0.1667, 0.3925], ["N", 0.5, 0.5, 0.3925], ["N", 0.6667, 0.8333, 0.3925], ["N", 0.5, 0.0, 0.3925], ["N", 0.6667, 0.3333, 0.3925], ["N", 0.8333, 0.6667, 0.3925], ["N", 0.8333, 0.1667, 0.3925], ["Ga", 0.0, 0.5, 0.3534], ["Ga", 0.1667, 0.8333, 0.3534], ["Ga", 0.0, 0.0, 0.3534], ["Ga", 0.1667, 0.3333, 0.3534], ["Ga", 0.3333, 0.6667, 0.3534], ["Ga", 0.3333, 0.1667, 0.3534], ["Ga", 0.5, 0.5, 0.3534], ["Ga", 0.6667, 0.8333, 0.3534], ["Ga", 0.5, 0.0, 0.3534], ["Ga", 0.6667, 0.3333, 0.3534], ["Ga", 0.8333, 0.6667, 0.3534], ["Ga", 0.8333, 0.1667, 0.3534], ["N", 0.1667, 0.6667, 0.3406], ["N", 0.3333, 1.0, 0.3406], ["N", 0.1667, 0.1667, 0.3406], ["N", 0.3333, 0.5, 0.3406], ["N", 0.5, 0.8333, 0.3406], ["N", 0.5, 0.3333, 0.3406], ["N", 0.6667, 0.6667, 0.3406], ["N", 0.8333, 1.0, 0.3406], ["N", 0.6667, 0.1667, 0.3406], ["N", 0.8333, 0.5, 0.3406], ["N", 0.0, 0.8333, 0.3406], ["N", 1.0, 0.3333, 0.3406], ["H", 0.3333, 1.0, 0.3202], ["H", 0.1667, 0.1667, 0.3202], ["H", 0.3333, 0.5, 0.3202], ["H", 0.5, 0.8333, 0.3202], ["H", 0.6667, 0.6667, 0.3202], ["H", 0.6667, 0.1667, 0.3202], ["H", 0.8333, 0.5, 0.3202], ["H", 0.0, 0.8333, 0.3202], ["H", 1.0, 0.3333, 0.3202], ["Ga", 0.0053, 0.5012, 0.9999], ["Ga", 0.1665, 0.8333, 0.008], ["Ga", 0.9965, 0.9983, 0.9995], ["Ga", 0.1531, 0.3184, 0.0005], ["Ga", 0.3359, 0.6708, 0.9991], ["Ga", 0.3237, 0.1598, 0.0002], ["Ga", 0.4919, 0.4936, 0.9961], ["Ga", 0.6615, 0.8405, 0.9979], ["Ga", 0.4983, 0.004, 0.9977], ["Ga", 0.6723, 0.3371, 0.998], ["Ga", 0.8389, 0.6668, 0.997], ["Ga", 0.832, 0.1689, 0.0098], ["N", 0.1686, 0.667, 0.0135], ["N", 0.3335, 0.0001, 0.0138], ["N", 0.1607, 0.1599, 0.0142], ["N", 0.3263, 0.4947, 0.0108], ["N", 0.4978, 0.8382, 0.0127], ["N", 0.4986, 0.3301, 0.0105], ["N", 0.6654, 0.6674, 0.0088], ["N", 0.8305, 0.9995, 0.0135], ["N", 0.6637, 0.1685, 0.0128], ["N", 0.8369, 0.5017, 0.012], ["N", 0.9978, 0.832, 0.013], ["N", 0.9988, 0.3359, 0.015], ["Ga", 0.1675, 0.665, 0.0529], ["Ga", 0.3354, 0.0019, 0.0529], ["Ga", 0.1661, 0.1658, 0.0525], ["Ga", 0.3332, 0.4994, 0.0509], ["Ga", 0.4999, 0.8342, 0.0515], ["Ga", 0.5001, 0.3338, 0.0508], ["Ga", 0.6661, 0.6663, 0.0501], ["Ga", 0.8328, 0.9971, 0.053], ["Ga", 0.6633, 0.167, 0.0527], ["Ga", 0.8337, 0.5004, 0.0513], ["Ga", 0.9976, 0.8327, 0.0526], ["Ga", 0.0025, 0.336, 0.0537], ["N", 0.0, 0.5, 0.0647], ["N", 0.1667, 0.8333, 0.0647], ["N", 0.0, 0.0, 0.0647], ["N", 0.1667, 0.3333, 0.0647], ["N", 0.3333, 0.6667, 0.0647], ["N", 0.3333, 0.1667, 0.0647], ["N", 0.5, 0.5, 0.0647], ["N", 0.6667, 0.8333, 0.0647], ["N", 0.5, 0.0, 0.0647], ["N", 0.6667, 0.3333, 0.0647], ["N", 0.8333, 0.6667, 0.0647], ["N", 0.8333, 0.1667, 0.0647], ["Ga", 0.0, 0.5, 0.1039], ["Ga", 0.1667, 0.8333, 0.1039], ["Ga", 0.0, 0.0, 0.1039], ["Ga", 0.1667, 0.3333, 0.1039], ["Ga", 0.3333, 0.6667, 0.1039], ["Ga", 0.3333, 0.1667, 0.1039], ["Ga", 0.5, 0.5, 0.1039], ["Ga", 0.6667, 0.8333, 0.1039], ["Ga", 0.5, 0.0, 0.1039], ["Ga", 0.6667, 0.3333, 0.1039], ["Ga", 0.8333, 0.6667, 0.1039], ["Ga", 0.8333, 0.1667, 0.1039], ["N", 0.1667, 0.6667, 0.1167], ["N", 0.3333, 1.0, 0.1167], ["N", 0.1667, 0.1667, 0.1167], ["N", 0.3333, 0.5, 0.1167], ["N", 0.5, 0.8333, 0.1167], ["N", 0.5, 0.3333, 0.1167], ["N", 0.6667, 0.6667, 0.1167], ["N", 0.8333, 1.0, 0.1167], ["N", 0.6667, 0.1667, 0.1167], ["N", 0.8333, 0.5, 0.1167], ["N", 0.0, 0.8333, 0.1167], ["N", 1.0, 0.3333, 0.1167], ["Ga", 0.1667, 0.6667, 0.1558], ["Ga", 0.3333, 1.0, 0.1558], ["Ga", 0.1667, 0.1667, 0.1558], ["Ga", 0.3333, 0.5, 0.1558], ["Ga", 0.5, 0.8333, 0.1558], ["Ga", 0.5, 0.3333, 0.1558], ["Ga", 0.6667, 0.6667, 0.1558], ["Ga", 0.8333, 1.0, 0.1558], ["Ga", 0.6667, 0.1667, 0.1558], ["Ga", 0.8333, 0.5, 0.1558], ["Ga", 0.0, 0.8333, 0.1558], ["Ga", 1.0, 0.3333, 0.1558], ["N", 0.0, 0.5, 0.1686], ["N", 0.1667, 0.8333, 0.1686], ["N", 0.0, 0.0, 0.1686], ["N", 0.1667, 0.3333, 0.1686], ["N", 0.3333, 0.6667, 0.1686], ["N", 0.3333, 0.1667, 0.1686], ["N", 0.5, 0.5, 0.1686], ["N", 0.6667, 0.8333, 0.1686], ["N", 0.5, 0.0, 0.1686], ["N", 0.6667, 0.3333, 0.1686], ["N", 0.8333, 0.6667, 0.1686], ["N", 0.8333, 0.1667, 0.1686], ["Ga", 0.0, 0.5, 0.2078], ["Ga", 0.1667, 0.8333, 0.2078], ["Ga", 0.0, 0.0, 0.2078], ["Ga", 0.1667, 0.3333, 0.2078], ["Ga", 0.3333, 0.6667, 0.2078], ["Ga", 0.3333, 0.1667, 0.2078], ["Ga", 0.5, 0.5, 0.2078], ["Ga", 0.6667, 0.8333, 0.2078], ["Ga", 0.5, 0.0, 0.2078], ["Ga", 0.6667, 0.3333, 0.2078], ["Ga", 0.8333, 0.6667, 0.2078], ["Ga", 0.8333, 0.1667, 0.2078], ["N", 0.1667, 0.6667, 0.2206], ["N", 0.3333, 1.0, 0.2206], ["N", 0.1667, 0.1667, 0.2206], ["N", 0.3333, 0.5, 0.2206], ["N", 0.5, 0.8333, 0.2206], ["N", 0.5, 0.3333, 0.2206], ["N", 0.6667, 0.6667, 0.2206], ["N", 0.8333, 1.0, 0.2206], ["N", 0.6667, 0.1667, 0.2206], ["N", 0.8333, 0.5, 0.2206], ["N", 0.0, 0.8333, 0.2206], ["N", 1.0, 0.3333, 0.2206], ["H", 0.3333, 1.0, 0.241], ["H", 0.1667, 0.1667, 0.241], ["H", 0.3333, 0.5, 0.241], ["H", 0.5, 0.8333, 0.241], ["H", 0.6667, 0.6667, 0.241], ["H", 0.6667, 0.1667, 0.241], ["H", 0.8333, 0.5, 0.241], ["H", 0.0, 0.8333, 0.241], ["H", 1.0, 0.3333, 0.241], ["O", 0.6399, 0.6723, 0.8971], ["O", 0.8686, 0.6649, 0.9604], ["O", 0.6901, 0.4918, 0.7916], ["La", 0.3295, 0.0462, 0.6254], ["Sr", 0.9085, 0.7726, 0.6147], ["Sr", 0.6816, 0.6952, 0.9431], ["O", 0.655, 0.8785, 0.9621], ["Sr", 0.5115, 0.4102, 0.626], ["O", 0.2117, 0.8581, 0.7119], ["O", 0.1534, 0.8288, 0.5998], ["O", 0.933, 0.0135, 0.9098], ["O", 0.4992, 0.0029, 0.6003], ["O", 0.0839, 0.2385, 0.8003], ["Sr", 0.3309, 0.097, 0.8761], ["Sr", 0.5189, 0.2602, 0.8133], ["O", 0.1849, 0.4376, 0.8594], ["La", 0.7604, 0.2453, 0.8866], ["O", 0.046, 0.5039, 0.9642], ["La", 0.4105, 0.8682, 0.8151], ["O", 0.2577, 0.2323, 0.9089], ["O", 0.4415, 0.4285, 0.8367], ["O", 0.2636, 0.9186, 0.9107], ["O", 0.0113, 0.0002, 0.5978], ["O", 0.3394, 0.0156, 0.8309], ["La", 0.8493, 0.0921, 0.9442], ["O", 0.8387, 0.1394, 0.8558], ["Sr", 0.0881, 0.2643, 0.7506], ["O", 0.0978, 0.5203, 0.7502], ["O", 0.0671, 0.8755, 0.7735], ["O", 0.2658, 0.6018, 0.6936], ["O", 0.3754, 0.8713, 0.769], ["O", 0.1904, 0.1304, 0.6561], ["La", 0.4115, 0.8537, 0.6889], ["O", 0.9382, 0.5115, 0.8878], ["O", 0.8382, 0.3946, 0.6745], ["Sr", 0.0548, 0.1846, 0.6235], ["O", 0.8753, 0.7498, 0.6608], ["La", 0.0425, 0.5109, 0.705], ["O", 0.5305, 0.2315, 0.7371], ["O", 0.1857, 0.1258, 0.7182], ["O", 0.942, 0.2933, 0.9163], ["Sr", 0.6401, 0.6583, 0.8159], ["La", 0.609, 0.2952, 0.6901], ["Sr", 0.7247, 0.8986, 0.8774], ["La", 0.2658, 0.4552, 0.8155], ["O", 0.3424, 0.6822, 0.9626], ["Sr", 0.1973, 0.6672, 0.6248], ["O", 0.1193, 0.0777, 0.8548], ["O", 0.0901, 0.2662, 0.9661], ["O", 0.4715, 0.4732, 0.9589], ["La", 0.8949, 0.5027, 0.9357], ["O", 0.9914, 0.4846, 0.6015], ["O", 0.3001, 0.6199, 0.9046], ["O", 0.5993, 0.8437, 0.6651], ["La", 0.229, 0.4647, 0.9428], ["O", 0.8306, 0.0957, 0.7553], ["O", 0.8404, 0.1272, 0.6485], ["O", 0.5622, 0.2557, 0.8972], ["O", 0.6996, 0.6202, 0.73], ["La", 0.082, 0.9316, 0.6851], ["O", 0.5028, 0.7355, 0.8473], ["La", 0.651, 0.9364, 0.6229], ["O", 0.8739, 0.9179, 0.7047], ["Sr", 0.8352, 0.8569, 0.7535], ["La", 0.5401, 0.438, 0.7561], ["O", 0.5071, 0.4439, 0.6752], ["O", 0.1857, 0.6475, 0.8198], ["La", 0.1504, 0.6188, 0.8712], ["La", 0.8217, 0.091, 0.6929], ["O", 0.4914, 0.0409, 0.9624], ["La", 0.0675, 0.2105, 0.8807], ["O", 0.7023, 0.7953, 0.5968], ["La", 0.132, 0.0392, 0.8109], ["La", 0.4394, 0.541, 0.8773], ["La", 0.272, 0.3361, 0.6934], ["La", 0.6835, 0.702, 0.6882], ["O", 0.5533, 0.2281, 0.6452], ["O", 0.0385, 0.3023, 0.7027], ["O", 0.4497, 0.598, 0.7846], ["La", 0.4383, 0.8726, 0.9312], ["O", 0.3555, 0.6393, 0.5993], ["O", 0.324, 0.1905, 0.7834], ["O", 0.2752, 0.8705, 0.6547], ["O", 0.832, 0.904, 0.8049], ["Sr", 0.0265, 0.6375, 0.7835], ["La", 0.3592, 0.6538, 0.7476], ["La", 0.8377, 0.1082, 0.8082], ["O", 0.6842, 0.4054, 0.5974], ["O", 0.2816, 0.1235, 0.9646], ["La", 0.1165, 0.9978, 0.9326], ["O", 0.5482, 0.8358, 0.7276], ["O", 0.8283, 0.1582, 0.5979], ["La", 0.6041, 0.0534, 0.7506], ["O", 0.6588, 0.023, 0.9089], ["O", 0.9526, 0.964, 0.9643], ["O", 0.6972, 0.3488, 0.961], ["La", 0.7917, 0.312, 0.6279], ["O", 0.6169, 0.0863, 0.7997], ["La", 0.2739, 0.0217, 0.7479], ["O", 0.3356, 0.2312, 0.5972], ["O", 0.6102, 0.0892, 0.7002], ["O", 0.3395, 0.434, 0.7345], ["La", 0.4788, 0.2612, 0.9397]]}, "structure_after_r2scan": {"lattice_angstrom": [[9.567, 5.524, 0.0], [-9.567, 5.524, 0.0], [0.0, 0.0, 50.002]], "sites_fractional": [["Ga", 0.0054, 0.5004, 0.5656], ["Ga", 0.168, 0.832, 0.5638], ["Ga", 0.9997, 0.0002, 0.5626], ["Ga", 0.1677, 0.333, 0.5543], ["Ga", 0.3431, 0.6744, 0.5654], ["Ga", 0.3336, 0.1768, 0.5622], ["Ga", 0.4995, 0.4961, 0.5547], ["Ga", 0.6743, 0.8303, 0.5622], ["Ga", 0.5025, 0.0062, 0.564], ["Ga", 0.6714, 0.344, 0.563], ["Ga", 0.8337, 0.6622, 0.5527], ["Ga", 0.8303, 0.1634, 0.5618], ["N", 0.1719, 0.6661, 0.5502], ["N", 0.3324, 0.0047, 0.5502], ["N", 0.1651, 0.1655, 0.5472], ["N", 0.3355, 0.5031, 0.5484], ["N", 0.5081, 0.8387, 0.5499], ["N", 0.5035, 0.3334, 0.547], ["N", 0.6656, 0.6624, 0.5464], ["N", 0.8351, 0.9988, 0.548], ["N", 0.6673, 0.174, 0.5493], ["N", 0.8424, 0.4999, 0.5477], ["N", 0.0006, 0.8327, 0.5484], ["N", 0.0005, 0.3341, 0.5488], ["Ga", 0.1671, 0.6664, 0.5111], ["Ga", 0.3337, 0.0002, 0.5108], ["Ga", 0.1664, 0.1646, 0.5085], ["Ga", 0.3334, 0.5027, 0.5083], ["Ga", 0.501, 0.8349, 0.5107], ["Ga", 0.5006, 0.3311, 0.5084], ["Ga", 0.6663, 0.6682, 0.5073], ["Ga", 0.8337, 0.0001, 0.5097], ["Ga", 0.6657, 0.1668, 0.5104], ["Ga", 0.8347, 0.497, 0.5088], ["Ga", 0.0033, 0.836, 0.509], ["Ga", 0.9975, 0.3335, 0.5093], ["N", 0.0, 0.5, 0.4964], ["N", 0.1667, 0.8333, 0.4964], ["N", 0.0, 0.0, 0.4964], ["N", 0.1667, 0.3333, 0.4964], ["N", 0.3333, 0.6667, 0.4964], ["N", 0.3333, 0.1667, 0.4964], ["N", 0.5, 0.5, 0.4964], ["N", 0.6667, 0.8333, 0.4964], ["N", 0.5, 0.0, 0.4964], ["N", 0.6667, 0.3333, 0.4964], ["N", 0.8333, 0.6667, 0.4964], ["N", 0.8333, 0.1667, 0.4964], ["Ga", 0.0, 0.5, 0.4572], ["Ga", 0.1667, 0.8333, 0.4572], ["Ga", 0.0, 0.0, 0.4572], ["Ga", 0.1667, 0.3333, 0.4572], ["Ga", 0.3333, 0.6667, 0.4572], ["Ga", 0.3333, 0.1667, 0.4572], ["Ga", 0.5, 0.5, 0.4572], ["Ga", 0.6667, 0.8333, 0.4572], ["Ga", 0.5, 0.0, 0.4572], ["Ga", 0.6667, 0.3333, 0.4572], ["Ga", 0.8333, 0.6667, 0.4572], ["Ga", 0.8333, 0.1667, 0.4572], ["N", 0.1667, 0.6667, 0.4444], ["N", 0.3333, 1.0, 0.4444], ["N", 0.1667, 0.1667, 0.4444], ["N", 0.3333, 0.5, 0.4444], ["N", 0.5, 0.8333, 0.4444], ["N", 0.5, 0.3333, 0.4444], ["N", 0.6667, 0.6667, 0.4444], ["N", 0.8333, 1.0, 0.4444], ["N", 0.6667, 0.1667, 0.4444], ["N", 0.8333, 0.5, 0.4444], ["N", 0.0, 0.8333, 0.4444], ["N", 1.0, 0.3333, 0.4444], ["Ga", 0.1667, 0.6667, 0.4053], ["Ga", 0.3333, 1.0, 0.4053], ["Ga", 0.1667, 0.1667, 0.4053], ["Ga", 0.3333, 0.5, 0.4053], ["Ga", 0.5, 0.8333, 0.4053], ["Ga", 0.5, 0.3333, 0.4053], ["Ga", 0.6667, 0.6667, 0.4053], ["Ga", 0.8333, 1.0, 0.4053], ["Ga", 0.6667, 0.1667, 0.4053], ["Ga", 0.8333, 0.5, 0.4053], ["Ga", 0.0, 0.8333, 0.4053], ["Ga", 1.0, 0.3333, 0.4053], ["N", 0.0, 0.5, 0.3925], ["N", 0.1667, 0.8333, 0.3925], ["N", 0.0, 0.0, 0.3925], ["N", 0.1667, 0.3333, 0.3925], ["N", 0.3333, 0.6667, 0.3925], ["N", 0.3333, 0.1667, 0.3925], ["N", 0.5, 0.5, 0.3925], ["N", 0.6667, 0.8333, 0.3925], ["N", 0.5, 0.0, 0.3925], ["N", 0.6667, 0.3333, 0.3925], ["N", 0.8333, 0.6667, 0.3925], ["N", 0.8333, 0.1667, 0.3925], ["Ga", 0.0, 0.5, 0.3534], ["Ga", 0.1667, 0.8333, 0.3534], ["Ga", 0.0, 0.0, 0.3534], ["Ga", 0.1667, 0.3333, 0.3534], ["Ga", 0.3333, 0.6667, 0.3534], ["Ga", 0.3333, 0.1667, 0.3534], ["Ga", 0.5, 0.5, 0.3534], ["Ga", 0.6667, 0.8333, 0.3534], ["Ga", 0.5, 0.0, 0.3534], ["Ga", 0.6667, 0.3333, 0.3534], ["Ga", 0.8333, 0.6667, 0.3534], ["Ga", 0.8333, 0.1667, 0.3534], ["N", 0.1667, 0.6667, 0.3406], ["N", 0.3333, 1.0, 0.3406], ["N", 0.1667, 0.1667, 0.3406], ["N", 0.3333, 0.5, 0.3406], ["N", 0.5, 0.8333, 0.3406], ["N", 0.5, 0.3333, 0.3406], ["N", 0.6667, 0.6667, 0.3406], ["N", 0.8333, 1.0, 0.3406], ["N", 0.6667, 0.1667, 0.3406], ["N", 0.8333, 0.5, 0.3406], ["N", 0.0, 0.8333, 0.3406], ["N", 1.0, 0.3333, 0.3406], ["H", 0.3333, 1.0, 0.3202], ["H", 0.1667, 0.1667, 0.3202], ["H", 0.3333, 0.5, 0.3202], ["H", 0.5, 0.8333, 0.3202], ["H", 0.6667, 0.6667, 0.3202], ["H", 0.6667, 0.1667, 0.3202], ["H", 0.8333, 0.5, 0.3202], ["H", 0.0, 0.8333, 0.3202], ["H", 1.0, 0.3333, 0.3202], ["Ga", 0.0051, 0.5016, 0.9993], ["Ga", 0.1667, 0.8345, 0.007], ["Ga", 0.996, 0.9985, 0.9988], ["Ga", 0.154, 0.3189, 0.9995], ["Ga", 0.3356, 0.6695, 0.9983], ["Ga", 0.3254, 0.1632, 0.001], ["Ga", 0.4918, 0.4931, 0.9958], ["Ga", 0.6611, 0.8396, 0.9978], ["Ga", 0.4982, 0.0018, 0.9985], ["Ga", 0.6732, 0.3365, 0.9982], ["Ga", 0.8373, 0.6653, 0.997], ["Ga", 0.833, 0.1688, 0.0091], ["N", 0.169, 0.6681, 0.0132], ["N", 0.3336, 0.0008, 0.014], ["N", 0.1594, 0.1604, 0.0143], ["N", 0.3259, 0.4943, 0.0109], ["N", 0.4971, 0.8362, 0.0129], ["N", 0.5009, 0.3317, 0.0112], ["N", 0.665, 0.6673, 0.0093], ["N", 0.8303, 0.9993, 0.0136], ["N", 0.6643, 0.1675, 0.0132], ["N", 0.8373, 0.5012, 0.0124], ["N", 0.9978, 0.8322, 0.0128], ["N", 0.9995, 0.3358, 0.0145], ["Ga", 0.1676, 0.6654, 0.0523], ["Ga", 0.335, 0.0016, 0.0527], ["Ga", 0.1655, 0.166, 0.0522], ["Ga", 0.3331, 0.4991, 0.0504], ["Ga", 0.4996, 0.8337, 0.0513], ["Ga", 0.5006, 0.3343, 0.0506], ["Ga", 0.6658, 0.6661, 0.0497], ["Ga", 0.8327, 0.9972, 0.0526], ["Ga", 0.6637, 0.167, 0.0525], ["Ga", 0.8338, 0.5004, 0.0511], ["Ga", 0.9976, 0.8328, 0.0521], ["Ga", 0.0026, 0.3361, 0.0531], ["N", 0.0, 0.5, 0.0647], ["N", 0.1667, 0.8333, 0.0647], ["N", 0.0, 0.0, 0.0647], ["N", 0.1667, 0.3333, 0.0647], ["N", 0.3333, 0.6667, 0.0647], ["N", 0.3333, 0.1667, 0.0647], ["N", 0.5, 0.5, 0.0647], ["N", 0.6667, 0.8333, 0.0647], ["N", 0.5, 0.0, 0.0647], ["N", 0.6667, 0.3333, 0.0647], ["N", 0.8333, 0.6667, 0.0647], ["N", 0.8333, 0.1667, 0.0647], ["Ga", 0.0, 0.5, 0.1039], ["Ga", 0.1667, 0.8333, 0.1039], ["Ga", 0.0, 0.0, 0.1039], ["Ga", 0.1667, 0.3333, 0.1039], ["Ga", 0.3333, 0.6667, 0.1039], ["Ga", 0.3333, 0.1667, 0.1039], ["Ga", 0.5, 0.5, 0.1039], ["Ga", 0.6667, 0.8333, 0.1039], ["Ga", 0.5, 0.0, 0.1039], ["Ga", 0.6667, 0.3333, 0.1039], ["Ga", 0.8333, 0.6667, 0.1039], ["Ga", 0.8333, 0.1667, 0.1039], ["N", 0.1667, 0.6667, 0.1167], ["N", 0.3333, 1.0, 0.1167], ["N", 0.1667, 0.1667, 0.1167], ["N", 0.3333, 0.5, 0.1167], ["N", 0.5, 0.8333, 0.1167], ["N", 0.5, 0.3333, 0.1167], ["N", 0.6667, 0.6667, 0.1167], ["N", 0.8333, 1.0, 0.1167], ["N", 0.6667, 0.1667, 0.1167], ["N", 0.8333, 0.5, 0.1167], ["N", 0.0, 0.8333, 0.1167], ["N", 1.0, 0.3333, 0.1167], ["Ga", 0.1667, 0.6667, 0.1558], ["Ga", 0.3333, 1.0, 0.1558], ["Ga", 0.1667, 0.1667, 0.1558], ["Ga", 0.3333, 0.5, 0.1558], ["Ga", 0.5, 0.8333, 0.1558], ["Ga", 0.5, 0.3333, 0.1558], ["Ga", 0.6667, 0.6667, 0.1558], ["Ga", 0.8333, 1.0, 0.1558], ["Ga", 0.6667, 0.1667, 0.1558], ["Ga", 0.8333, 0.5, 0.1558], ["Ga", 0.0, 0.8333, 0.1558], ["Ga", 1.0, 0.3333, 0.1558], ["N", 0.0, 0.5, 0.1686], ["N", 0.1667, 0.8333, 0.1686], ["N", 0.0, 0.0, 0.1686], ["N", 0.1667, 0.3333, 0.1686], ["N", 0.3333, 0.6667, 0.1686], ["N", 0.3333, 0.1667, 0.1686], ["N", 0.5, 0.5, 0.1686], ["N", 0.6667, 0.8333, 0.1686], ["N", 0.5, 0.0, 0.1686], ["N", 0.6667, 0.3333, 0.1686], ["N", 0.8333, 0.6667, 0.1686], ["N", 0.8333, 0.1667, 0.1686], ["Ga", 0.0, 0.5, 0.2078], ["Ga", 0.1667, 0.8333, 0.2078], ["Ga", 0.0, 0.0, 0.2078], ["Ga", 0.1667, 0.3333, 0.2078], ["Ga", 0.3333, 0.6667, 0.2078], ["Ga", 0.3333, 0.1667, 0.2078], ["Ga", 0.5, 0.5, 0.2078], ["Ga", 0.6667, 0.8333, 0.2078], ["Ga", 0.5, 0.0, 0.2078], ["Ga", 0.6667, 0.3333, 0.2078], ["Ga", 0.8333, 0.6667, 0.2078], ["Ga", 0.8333, 0.1667, 0.2078], ["N", 0.1667, 0.6667, 0.2206], ["N", 0.3333, 1.0, 0.2206], ["N", 0.1667, 0.1667, 0.2206], ["N", 0.3333, 0.5, 0.2206], ["N", 0.5, 0.8333, 0.2206], ["N", 0.5, 0.3333, 0.2206], ["N", 0.6667, 0.6667, 0.2206], ["N", 0.8333, 1.0, 0.2206], ["N", 0.6667, 0.1667, 0.2206], ["N", 0.8333, 0.5, 0.2206], ["N", 0.0, 0.8333, 0.2206], ["N", 1.0, 0.3333, 0.2206], ["H", 0.3333, 1.0, 0.241], ["H", 0.1667, 0.1667, 0.241], ["H", 0.3333, 0.5, 0.241], ["H", 0.5, 0.8333, 0.241], ["H", 0.6667, 0.6667, 0.241], ["H", 0.6667, 0.1667, 0.241], ["H", 0.8333, 0.5, 0.241], ["H", 0.0, 0.8333, 0.241], ["H", 1.0, 0.3333, 0.241], ["O", 0.6166, 0.6832, 0.898], ["O", 0.8596, 0.6542, 0.9611], ["O", 0.654, 0.4786, 0.7917], ["La", 0.316, 0.047, 0.6243], ["Sr", 0.9072, 0.7652, 0.6147], ["Sr", 0.6796, 0.6938, 0.9424], ["O", 0.6518, 0.8755, 0.9624], ["Sr", 0.5104, 0.4136, 0.6266], ["O", 0.207, 0.8528, 0.7123], ["O", 0.1505, 0.8202, 0.5998], ["O", 0.9182, 0.0234, 0.9089], ["O", 0.5009, 0.0141, 0.6003], ["O", 0.0701, 0.2354, 0.7991], ["Sr", 0.3337, 0.1339, 0.8739], ["Sr", 0.51, 0.2524, 0.8114], ["O", 0.1749, 0.4414, 0.8587], ["La", 0.7496, 0.2574, 0.8836], ["O", 0.0463, 0.5033, 0.964], ["La", 0.4053, 0.8661, 0.8162], ["O", 0.2437, 0.2788, 0.9077], ["O", 0.4244, 0.4169, 0.8387], ["O", 0.3018, 0.9973, 0.9156], ["O", 0.0232, 1.0, 0.598], ["O", 0.3321, 0.0161, 0.832], ["La", 0.8257, 0.0905, 0.9423], ["O", 0.8195, 0.1404, 0.8537], ["Sr", 0.0777, 0.2616, 0.7486], ["O", 0.0987, 0.5172, 0.7463], ["O", 0.0645, 0.8913, 0.7718], ["O", 0.2264, 0.5878, 0.6775], ["O", 0.3452, 0.8494, 0.7702], ["O", 0.1852, 0.132, 0.655], ["La", 0.3935, 0.8418, 0.6877], ["O", 0.9257, 0.5134, 0.8858], ["O", 0.8191, 0.3794, 0.6732], ["Sr", 0.0339, 0.1736, 0.6244], ["O", 0.8753, 0.7486, 0.6602], ["La", 0.0286, 0.4971, 0.7009], ["O", 0.5232, 0.2249, 0.7375], ["O", 0.1889, 0.1271, 0.7156], ["O", 0.9147, 0.295, 0.9165], ["Sr", 0.6295, 0.652, 0.816], ["La", 0.5925, 0.2841, 0.6897], ["Sr", 0.7052, 0.9002, 0.8758], ["La", 0.2571, 0.4473, 0.8149], ["O", 0.344, 0.6819, 0.9622], ["Sr", 0.1924, 0.6585, 0.6284], ["O", 0.1115, 0.0855, 0.8547], ["O", 0.0944, 0.2664, 0.9649], ["O", 0.4724, 0.4739, 0.9593], ["La", 0.8944, 0.4983, 0.9348], ["O", 0.9924, 0.4767, 0.6018], ["O", 0.2823, 0.6371, 0.9042], ["O", 0.5873, 0.8315, 0.6647], ["La", 0.2323, 0.4628, 0.9407], ["O", 0.8146, 0.0875, 0.754], ["O", 0.8168, 0.1111, 0.6478], ["O", 0.5644, 0.2806, 0.8963], ["O", 0.6898, 0.623, 0.7303], ["La", 0.0802, 0.9278, 0.6845], ["O", 0.4895, 0.7338, 0.8463], ["La", 0.63, 0.918, 0.6227], ["O", 0.8686, 0.9138, 0.7045], ["Sr", 0.8315, 0.8545, 0.7532], ["La", 0.525, 0.4335, 0.7546], ["O", 0.5036, 0.4428, 0.6752], ["O", 0.1834, 0.6463, 0.8189], ["La", 0.1386, 0.6201, 0.8675], ["La", 0.8018, 0.0755, 0.6925], ["O", 0.4918, 0.0349, 0.9633], ["La", 0.0449, 0.214, 0.8778], ["O", 0.706, 0.794, 0.5965], ["La", 0.1224, 0.0418, 0.8102], ["La", 0.4219, 0.5364, 0.8778], ["La", 0.2598, 0.3299, 0.6899], ["La", 0.6793, 0.6957, 0.6879], ["O", 0.5419, 0.2263, 0.6438], ["O", 0.0236, 0.2879, 0.701], ["O", 0.4398, 0.5907, 0.7846], ["La", 0.425, 0.869, 0.9297], ["O", 0.37, 0.6677, 0.6005], ["O", 0.3133, 0.1951, 0.7827], ["O", 0.2623, 0.8799, 0.6548], ["O", 0.8212, 0.8997, 0.8049], ["Sr", 0.0762, 0.6755, 0.7778], ["La", 0.3532, 0.6466, 0.7483], ["La", 0.8247, 0.1027, 0.8062], ["O", 0.6857, 0.415, 0.5967], ["O", 0.2836, 0.133, 0.9659], ["La", 0.1209, 0.0457, 0.9325], ["O", 0.53, 0.8278, 0.726], ["O", 0.8238, 0.1498, 0.5974], ["La", 0.5882, 0.0421, 0.7496], ["O", 0.641, 0.0267, 0.9082], ["O", 0.9487, 0.9644, 0.964], ["O", 0.7008, 0.3368, 0.9618], ["La", 0.7755, 0.2976, 0.6276], ["O", 0.6017, 0.0785, 0.7975], ["La", 0.2716, 0.0305, 0.7468], ["O", 0.3388, 0.2446, 0.5958], ["O", 0.5886, 0.0762, 0.6989], ["O", 0.3251, 0.4334, 0.7311], ["La", 0.4833, 0.2316, 0.9395]]}, "definitions": "The barrier for holes is the channel's valence edge less the insulator's, and that for electrons is the insulator's conduction edge less the channel's. By our own rule, the glass's valence edge passes over one filled level for every 20 anions, which in oxides usually puts it 0.2 to 0.7 eV under the highest, and with nitrogen can put it further. Its conduction edge passes over up to as many empty levels that are spread over fewer than ten atoms.", "notes_on_the_results": {"caveats": ["Half or more of this design's stacks partly crystallised, so its mean barriers aren't those of a wholly amorphous insulator."]}, "run_times": ["r²SCAN and HSE06 on the channel's crystal (4 atoms): 11 s on 16 vCPUs (Intel Xeon).", "melt, quench and vibrations of the glass with PET-MAD, 6 runs (94 atoms): 1,243 to 1,308 s each on 4 vCPUs (AMD EPYC).", "r²SCAN relaxation of the glass in the DFT code, 6 runs (94 atoms): 327 to 1,416 s each on 16 vCPUs (Intel Xeon).", "levels of the glass in the DFT code, once with HSE06 and twice with dielectric-dependent PBE0, 6 runs (94 atoms): 475 to 871 s each on 16 vCPUs (Intel Xeon).", "melt and quench of the insulator on the channel with PET-MAD, 10 runs (271 atoms): 1,088 to 3,367 s each on 16 vCPUs (AMD EPYC).", "r²SCAN relaxation of the stack in the DFT code, 10 runs (361 atoms): 724 to 1,873 s each on 16 vCPUs (Intel Xeon)."]}